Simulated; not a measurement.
{"formula": "AgAl5", "space_group": "P4/mmm", "property": "electric field gradients and quadrupole couplings", "method": {"name": "r²SCAN", "program": "dft", "known_error": "In our tests on 74 crystals, 83 quadrupole couplings of various elements lay typically 10% from the measured ones, and within 25% four times in five, though small ones can be far off."}, "caution": "Some of these results are doubtful; see the notes after them.", "values": {"sites": null}, "structure": {"cell": {"a": 2.868, "c": 11.779}, "sites": [["Ag", "1a", 0, 0, 0], ["Al", "1d", 0.5, 0.5, 0.5], ["Al", "2g", 0, 0, 0.3348], ["Al", "2h", 0.5, 0.5, 0.1686]], "relaxed_in": "r²SCAN", "starting_structure": "a calculated one from the Alexandria database"}, "ground_state": {"method": "r²SCAN", "program": "dft", "energy_above_hull_meV_per_atom": 28, "magnetic_order": "none"}, "notes_on_the_results": {"notes": ["The gradients are for atoms at rest. Vzz is the tensor's principal value of largest size, in 10²¹ V/m², and η its asymmetry. C_Q is the size of eQVzz/h, for ²⁷Al, which has spin 5/2 and Q = +146.6 mb (Stone, IAEA, INDC(NDS)-0833, 2021). A site's number counts its element's sites in the structure's order. None is given as a value, since a gradient at Al didn't settle.", "At Al1, Vzz = −0.38 along c and η = 0, so ²⁷Al has C_Q = 1.34 MHz and its highest NQR line at 0.402 MHz. A coarser mesh of k-points changes it by 7%.", "The gradient at Al2 didn't settle, since its Vzz of about −0.11 changes by 0.11 on a coarser mesh of k-points.", "At Al3, Vzz = −0.011 along c and η = 0, so ²⁷Al has C_Q = 0.041 MHz and its highest NQR line at 0.012 MHz. A coarser mesh of k-points changes it by 226%.", "By Löwdin's projections, Al1's p orbital along the axis of Vzz holds 0.70 electrons, and the two across it 0.69 each on average; Al3's p orbital along the axis of Vzz holds 0.82 electrons, and the two across it 0.74 each on average. These counts move charge from anions to cations, so they compare only between sites with like neighbours, and to about 0.03 electron. In our tests an imbalance of under 0.2 electron followed the gradient poorly.", "Vzz at other sites: Ag −0.39.", "At another element's site that isn't called unsure, a coarser mesh of k-points may change the gradient by up to a quarter, or by 0.04 × 10²¹ V/m² where it is small.", "The remaining notes are on the crystal's structure and ground state.", "Another structure of this formula, one from Alexandria in space group P-3m1, lies 12 meV per atom below the crystal."]}, "run_times": {"this_property": ["r²SCAN single point with electric field gradients (6 atoms, 3,920 k-points): 7 s on 16 vCPUs (Intel Xeon).", "r²SCAN single point with electric field gradients (6 atoms, 1,936 k-points): 18 s on 4 vCPUs (Intel Xeon).", "r²SCAN single point (6 atoms, 864 k-points): 20 s on 4 vCPUs (Intel Xeon).", "Together these used 4.4 vCPU-minutes."]}}